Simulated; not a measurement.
{"step": "Al(C2H5)2(MeCp)* → Al(C2H5)2* + (MeCp)*", "abbreviations": {"MeCp": "methylcyclopentadienyl, C6H7"}, "face": "Al₃Sc(111)", "about": "Part of a network of reactions for the thermal atomic layer deposition of Al3Sc on itself. The slab was cut from the crystal at rev-vdW-DF2's lattice (a = 4.094 Å), and is 7.3 Å thick, with its lowest 50% of atoms held and Al and Sc outermost. In rev-vdW-DF2 it had the lowest surface energy of 9 endings of 5 low-index faces that aren't polar, each in its smallest cell, at chemical potentials midway between those of the film's equilibria with its two neighbouring solids. In rev-vdW-DF2's tests of this slab with Cl, CO and an adatom, a finer k-mesh than the energies' moved an energy of adsorption by up to 0.03 eV (2.3%), a wider cell (where the site was the same) by 0.04 eV (2.8%), and more held layers by 0.11 eV (7.6%), where the percentages are of those energies' mean size.", "method": "Plane-wave PAW DFT in our DFT code. rev-vdW-DF2 made the structures and vibrations, from starts that learned potentials proposed, and r²SCAN+rVV10, optB88-vdW and RPBE are single points on those structures. optB88-vdW is close kin to rev-vdW-DF2, so their agreement shows little, and RPBE has no dispersion, so it binds large fragments too weakly. A star marks what is adsorbed. Each fragment is alone in its cell on a clean face, where a film that grows is crowded and rough. Energies are electronic, with no zero-point energy unless they say so. The slab is Al84Sc28, with its lowest 56 atoms held, in a cell of 2.03 nm² by 25 Å, with a dipole correction. Its k-mesh is 2×2 shifted for structures and 2×2 shifted for energies, which are extrapolated from a Gaussian smearing of 0.2 eV. Each energy had a search for lower electronic states. rev-vdW-DF2's also tested for a magnet, and the other methods have spin only where it found one. Wavenumbers are with the slab held still, so by the reduced mass the stretch of a bond to one of its atoms is too low, by up to about half where that atom is much the lighter. Reactants and products are each at their lowest found, and apart, from runs that aren't among those timed here. Free molecules and solids were relaxed in rev-vdW-DF2 too, in cells and meshes of their own, and each method has one cutoff for them and the slab. Atoms count as bonded within 1.22 times the sum of their covalent radii plus 0.1 Å, and hollows of different stacking aren't told apart.", "search": "The learned potential PET-MAD began 32 scans, and refined the lowest, which it also tried at 24 other places. Another learned potential climbed from 32 copies of the lowest tops. DFT tried 5 of the lowest paths, and a lower one may exist. Moves between sites and conformers are taken to be faster than the step. One calculator jumped between all these structures, which is the likely cause of any warning on its trajectory's energy.", "known_errors": ["Against 15 barriers of small molecules on Ru, Rh, Ir and NiAl, derived from measurements (three are those of functionals that match molecular beams, one of them RPBE), the mean absolute error was 0.41 eV (46% of the mean size) in rev-vdW-DF2, 0.50 (55%) in r²SCAN+rVV10, 0.35 (39%) in optB88-vdW and 0.16 (18%) in RPBE. On average rev-vdW-DF2 put the 7 from the gas 0.56 eV (77%) too low, the 5 splittings on the surface 0.29 eV (31%) too low and the 3 recombinations 0.28 eV (22%) too high. In rev-vdW-DF2, 29 differences between them of over 0.2 eV (0.87 on average) were 58% off, and 86% had the right sign. So rev-vdW-DF2 missed our pass mark (0.2 eV and 25%, with differences under 50% off and 85% right in sign). RPBE met it. Trends between faces are barely tested. No measured case had a halogen, a precursor or a large ligand, or was on Mo or a silicide.", "In all 26 whole reactions that were checked against tabulated enthalpies (of metal halides, carbonyls and RuO₄), all four methods put the way from the gaseous precursor to the film too far uphill, by a mean 1.6 to 1.9 eV a molecule (47% to 57% of the mean size). Their spread doesn't show this error, and how it's shared among the steps is unknown.", "A random 162 steps were searched again on PET-MAD alone, about three times as hard and from another seed. In rev-vdW-DF2 its top was over 0.1 eV lower (about 14% of a typical barrier) in 24, and that much higher in 11. Only 10 of the lower ones were converged saddles that lead to the products, and those were at most 0.5 eV lower.", "As a test of the program alone, VASP made r²SCAN+rVV10 single points on the same structures for 1099 steps of smaller fragments without spin. Its barriers differed from our DFT code's by a mean 0.004 eV (0.6% of their mean size), and by at most 0.03."], "outcome": "The top is a saddle that was converged on DFT's forces, with a negative curvature along its mode. DFT relaxations from its two sides gave the structures before and after it. Those could stop at 0.05 eV/Å, so either may be a shelf and no true minimum.", "top_above_the_reactants_eV": {"rev-vdW-DF2": 0.15, "r²SCAN+rVV10": 0.18, "optB88-vdW": 0.15, "RPBE": 0.11, "range": "0.07 eV, 47% of their mean size (0.03 eV without RPBE)"}, "top_above_the_free_molecule_eV": {"rev-vdW-DF2": -1.52, "r²SCAN+rVV10": -1.47, "optB88-vdW": -1.6, "RPBE": 0.2, "range": "1.80 eV, 150% of their mean size (0.13 eV without RPBE)", "signs": "differ, but only by RPBE's"}, "reaction_energy_eV": {"rev-vdW-DF2": -0.93, "r²SCAN+rVV10": -0.94, "optB88-vdW": -0.87, "RPBE": -1.11, "range": "0.24 eV, 25% of their mean size (0.07 eV without RPBE)", "signs": "agree"}, "rates": {"about": "By transition-state theory, at kT/h over the highest in free energy of the top and the two sides, with no tunnelling, diffusion or count of equivalent paths. Where two fragments meet, a constant is per site, and is to be multiplied by both coverages. The adsorbate's atoms vibrate harmonically on a rigid slab, with imaginary modes and those under 50 cm⁻¹ raised to that, which understates the entropy of what is loosely bound.", "°C": [200, 300, 400], "forward": {"rev-vdW-DF2_zero_point_change_to_the_top_eV": 0.0, "rev-vdW-DF2_prefactor_over_the_top_at_300_°C_per_s": "7.0e+12", "log10_rate_constant_per_s": {"rev-vdW-DF2": [11.2, 11.5, 11.7], "r²SCAN+rVV10": [10.9, 11.3, 11.5], "optB88-vdW": [11.2, 11.5, 11.7], "RPBE": [11.7, 11.9, 12.0], "range": [0.8, 0.6, 0.5], "range_without_RPBE": [0.3, 0.2, 0.2]}}, "backward": {"rev-vdW-DF2_zero_point_change_to_the_top_eV": -0.04, "rev-vdW-DF2_prefactor_over_the_top_at_300_°C_per_s": "1.6e+12", "log10_rate_constant_per_s": {"rev-vdW-DF2": [1.1, 3.0, 4.4], "r²SCAN+rVV10": [0.7, 2.7, 4.2], "optB88-vdW": [1.7, 3.6, 4.9], "RPBE": [-0.4, 1.8, 3.4], "range": [2.1, 1.8, 1.5], "range_without_RPBE": [1.0, 0.9, 0.7]}}, "from_the_gas": {"about": "Of an ideal gas that is trapped at every collision, and then either leaves or takes this step, on 15 sites a nm².", "collisions_per_site_and_s_at_10_Pa": [6300.0, 5700.0, 5300.0], "log10_chance_per_collision": {"rev-vdW-DF2": [0.0, 0.0, 0.0], "r²SCAN+rVV10": [0.0, 0.0, 0.0], "optB88-vdW": [0.0, 0.0, 0.0], "RPBE": [-8.4, -7.9, -7.6], "range": [8.4, 7.9, 7.6], "range_without_RPBE": [0.0, 0.0, 0.0]}}}, "in_rev-vdW-DF2": {"apart": {"Al(C2H5)2(MeCp)*": "Al to 2 Al and 1 Sc; C to 1 Sc (×2); H to 1 Sc", "Al(C2H5)2*": "Al to 2 Al and 1 Sc; C to 1 Sc; H to 1 Sc", "(MeCp)*": "C to 1 Sc (×5)"}, "along_the_path": {"before": {"eV_against_the_top_on_the_structures_mesh": -0.09, "parting_Al1–C21_Å": 2.23, "bonded": "Al to 2 Al and 1 Sc; C to 1 Sc (×2); H to 1 Sc"}, "top": {"eV_against_the_top_on_the_structures_mesh": 0.0, "parting_Al1–C21_Å": 2.6, "bonded": "Al to 2 Al and 1 Sc; C to 1 Sc (×3); H to 1 Sc"}, "after": {"eV_against_the_top_on_the_structures_mesh": -0.95, "parting_Al1–C21_Å": 3.94, "bonded": "Al to 2 Al and 1 Sc; C to 1 Sc (×6); H to 1 Sc"}}, "at_the_top": {"bonds_to_the_slab_Å": {"Al1–Al(s)": [2.67, 2.82], "Al1–Sc(s)": [2.97], "C9–Sc(s)": [2.8], "H11–Sc(s)": [2.22], "C25–Sc(s)": [2.48], "C27–Sc(s)": [2.65]}, "own_bonds_Å": {"Al1–C2": 2.01, "C2–C5": 1.53, "Al1–C9": 2.03, "C9–C12": 1.54, "C16–C20": 1.49, "C20–C21": 1.43, "C21–C23": 1.43, "C23–C25": 1.41, "C20–C27": 1.42, "C25–C27": 1.43}, "bader_charge_e": -0.56, "bader_charges_e": {"Al1": 1.58, "C2": -0.62, "C5": 0.02, "C9": -0.68, "C12": 0.03, "C16": 0.02, "C20": -0.04, "C21": -0.23, "C23": -0.09, "C25": -0.22, "C27": -0.18}, "work_function_eV": {"clean": 4.43, "with_it": 4.12}, "d_band_centre_of_the_bonded_atoms_when_clean_eV": 1.96, "largest_move_of_a_slab_atom_Å": 0.39, "wavenumbers_cm-1": "85i 36 51 59 66 89 100 109 116 124 128 136 149 165 188 220 230 246 255 269 303 335 494 534 573 583 599 605 618 684 712 773 809 833 890 904 924 934 960 961 974 993 996 1002 1018 1052 1155 1181 1201 1206 1213 1222 1309 1323 1353 1358 1364 1374 1380 1388 1418 1426 1433 1439 1441 1447 1457 2707 2787 2892 2899 2907 2917 2929 2940 2951 2971 2972 2992 3001 3063 3092 3107 3136", "structure_Å": "Al1 0.00 0.00 2.12; C2 -1.60 0.18 3.34; H3 -1.31 -0.27 4.31; H4 -1.64 1.27 3.52; C5 -3.00 -0.31 2.97; H6 -3.40 0.30 2.13; H7 -3.03 -1.37 2.67; H8 -3.72 -0.17 3.79; C9 1.54 1.17 2.75; H10 2.18 0.46 3.31; H11 2.29 1.58 2.03; C12 1.10 2.32 3.66; H13 0.56 1.95 4.55; H14 1.96 2.91 4.02; H15 0.43 3.02 3.14; C16 3.19 -2.55 3.33; H17 3.95 -3.32 3.10; H18 3.46 -1.64 2.77; H19 3.28 -2.31 4.40; C20 1.81 -3.03 3.01; C21 0.61 -2.28 3.20; H22 0.58 -1.40 3.85; C23 -0.49 -3.16 2.97; H24 -1.55 -2.92 3.12; C25 0.01 -4.43 2.64; H26 -0.58 -5.35 2.56; C27 1.44 -4.35 2.65; H28 2.13 -5.19 2.61; Sc(s) 1.49 1.38 -0.04; Al(s) 0.97 -1.41 -0.12; Al(s) -1.27 0.49 -0.18; Sc(s) 0.43 -4.24 0.21"}}, "notes": ["Whatever has over nine atoms other than H is in a wider cell than the rest. Each energy is taken against its own cell's clean slab.", "No barrier was sought between the gas and its adsorbed state."], "run_times": ["a search for a fragment's poses with the learned potential PET-MAD (140 atoms): 2,173 s on 16 vCPUs (Intel Xeon).", "a search for a step's saddles with the learned potential PET-MAD (140 atoms): 2,316 s on 16 vCPUs (AMD EPYC).", "rev-vdW-DF2 search for a saddle and its ends in our DFT code, with the learned potential PET-MAD choosing the steps, 2 runs (140 atoms): 922 to 2,092 s each on 16 vCPUs (AMD EPYC).", "rev-vdW-DF2 relaxation of a slab in our DFT code (112 atoms): 53 s on 16 vCPUs (AMD EPYC).", "rev-vdW-DF2 single point on a slab in our DFT code, with a search for lower electronic states, 3 runs (112 to 140 atoms): 30 to 324 s each on 16 vCPUs (AMD EPYC).", "r²SCAN+rVV10 single point on a slab in our DFT code, with a search for lower electronic states, 2 runs (112 to 140 atoms): 126 to 153 s each on 16 vCPUs (AMD EPYC).", "optB88-vdW single point on a slab in our DFT code, with a search for lower electronic states, 2 runs (112 to 140 atoms): 43 to 59 s each on 16 vCPUs (AMD EPYC).", "RPBE single point on a slab in our DFT code, with a search for lower electronic states, 2 runs (112 to 140 atoms): 31 to 53 s each on 16 vCPUs (AMD EPYC, Intel Xeon).", "searches for saddles and their ends with a learned potential, and not DFT (140 atoms): 42 s on one shared H100.", "rev-vdW-DF2 force constants of an adsorbate by finite differences in our DFT code, 5 runs (140 atoms): 879 to 1,330 s each on 16 vCPUs (AMD EPYC, Intel Xeon)."]}